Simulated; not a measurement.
{"title": "an adsorbed TaO taking Cl from the terrace, and leaving as TaOCl, on Ta(110) with 6 Cl on the cell's terrace", "sort": "a metal adatom's uptake of a ligand, and its desorption", "process": "chemical etching, by neutral molecules or atoms in a vacuum, with no ions, light or solvent", "equation": "*TaO + *Cl → TaOCl(g)", "notation": "A star marks an atom or group that is bound to the metal, and (g) one molecule in the gas. The adatom is written with every ligand that touches it, whether or not that also touches the terrace.", "surface": "Ta(110), with one Ta adatom as *TaO, and 6 further Cl on the terrace in each cell (4.9 per nm²). A learned potential relaxed 240 arrangements, and DFT 3 of the lowest that have just those ligands on the adatom, a further Cl near it and a whole terrace. The lowest that kept those ligands and the terrace in DFT is used, and another form may be lower.", "series": [{"series": "A metal's adatom takes a ligand from the terrace and desorbs (the element that it takes: Cl; the atoms of that element that it already has: 0; its other ligands, which are O atoms: 1; the atoms of that element on the cell's terrace: 6)", "what_changes": "the metal and its face", "here": "Ta on Ta(110)"}, {"series": "A metal's adatom takes a ligand from the terrace and desorbs (the metal and its face: Ta on Ta(110); the element that it takes: Cl; its other ligands, which are O atoms: 1; the atoms of that element on the cell's terrace: 6)", "what_changes": "the atoms of that element that it already has", "here": 0}, {"series": "A metal's adatom takes a ligand from the terrace and desorbs (the metal and its face: Ta on Ta(110); the element that it takes: Cl; the atoms of that element that it already has: 0; its other ligands, which are O atoms: 1)", "what_changes": "the atoms of that element on the cell's terrace", "here": 6}], "method": {"slab": "The slab was cut from the bulk crystal, with 4 atomic layers. The lowest 2 are held at the bulk's places. For this record DFT relaxed all but the 32 held atoms of the slab's 72 (Ta₆₅OCl₆), in a periodic cell of 11.41 by 11.41 Å at 109° (1.23 nm²) that is 22.5 Å high.", "dft": "Plane-wave PAW DFT, with a cutoff of 540 eV (around which the plane waves fade out), a 3×3 mesh of k-points shifted from Γ by 0.5 and 0.5 of a step, Gaussian smearing of 0.2 eV and a dipole correction. Each gas is one molecule in a box, at the same cutoff. Structures were converged on r²SCAN+rVV10's own forces, to 0.03 eV/Å unless a doubt says otherwise, by our optimiser, in which a learned potential only chooses the next point. Each energy is then a single point with a search for lower electronic states, magnetic ones included. The values in rev-vdW-DF2 and RPBE are such single points on r²SCAN+rVV10's structures, and not those methods' own minima or saddles. RPBE has no dispersion term, so can put a state that dispersion binds, as it does a large adsorbed molecule, far too high.", "search": "Paths were searched with the potential PET-MAD (PET-MAD-S 1.6, learned from r²SCAN without spin), with D3(BJ) added. From 8 choices of reacting atoms it relaxed 382 poses with the bonds half made, tried to climb from 16 of them to saddles, and drove the bonds from 40 other starts, and found 46 paths, repeats included. The choices were of these sorts: with Cl pulled along the terrace; with Cl pulled off the terrace. One of the lowest paths was then tried in DFT. Each saddle has a negative curvature in DFT, and was followed down on both sides. A lower path, or another reaction altogether, may exist. Beside those counts, a second search from 54 new starts, with another learned potential, offered DFT two further paths. A further search with the first potential set a terrace's Cl down all around the group, and pulled it in from 8 places where it came to rest. DFT's choice at that stage came from this last search, and the count of DFT's tries is of its paths alone. The path from those searches leaves out a move of over 1 Å on the terrace. So a learned potential tried 242 hops, turns and uptakes, in search of a whole route, with any minima that the terrace's symmetry or an exchange of like atoms relates taken as one. DFT sized 3 routes, by a few steps of relaxation at new minima, and across the proposed modes of new saddles. The record gives the best that DFT then followed, with each saddle converged and followed down on both sides. Not every saddle's vibrations were calculated, and at those without, only a few directions were tested for a second negative curvature.", "zero_point_terms": "They are harmonic, from the vibrations of 8 atoms at and around the reacting bonds, with all the others held.", "warnings": "The optimiser's points go through the program's interface for dynamics, which can warn of a trajectory's energy whenever the search jumps to an unrelated structure. A real change of electronic state at a given structure shows against its single point, and is then listed as a doubt."}, "known_errors": ["This sort of step hasn't been checked against measurements. In a related check of 14 measured bonds of H, O, Cl and I atoms to metals, r²SCAN+rVV10 overbound by a mean 12% (28% in the four with a halogen), where RPBE erred by 5%.", "In 25 such steps whose site and path were searched again, from other seeds and harder, the barrier moved by a mean 0.09 eV (16%). It fell by 0.1 to 0.2 eV in four, and rose by 0.1 to 0.5 eV in six. ", "Energies are electronic ones, extrapolated to no smearing, with no zero-point, thermal or entropy terms and no spin–orbit coupling. They hold for this slab and coverage, and the slab's size wasn't varied for this case.", "The adatom stands for one that a step edge, an ion or earlier etching has supplied, and the cost of making it isn't included. Real metals often etch through a thicker reacted layer, or as dimers and trimers, which weren't calculated."], "doubts": ["The leaving molecule has an open shell, for which semilocal DFT without spin–orbit coupling is less sure. That bears only on the energies to the gas.", "Some of these results are doubtful; see the notes after them."], "reacting_bonds": {"mechanism_searched": "The adatom binds one more Cl, which may also stay bound to the terrace. The path ends at the adsorbed TaOCl, if that has a minimum, and the desorption is then given only as an energy.", "bonds_to_form": ["Ta65–Cl67"], "bonds_free_to_break_or_stay": ["Ta57–Cl67", "Ta60–Cl67", "Ta61–Cl67"]}, "outcome": "Two saddles were found on the path. The step's largest rise is from the surface before the step to the products apart. The barrier's saddle is that of the approach across the terrace, with the new bond's atoms still 3.7 Å apart. The new bond forms over another saddle than the barrier's, which r²SCAN+rVV10 puts at +0.24 eV from the surface before the step. At the path's end the new ligand is on 3 terrace atoms.", "values": [{"quantity": "barrier", "definition": "The energy of saddle 1 less that of the surface before the step. It's the path's largest rise from a minimum to a later saddle.", "eV": {"r²SCAN+rVV10": 0.46, "rev-vdW-DF2": 0.39, "RPBE": 0.29}, "agreement": "The slab's 2 methods with dispersion span 0.07 eV, or 15% of r²SCAN+rVV10's value.", "zero_point_term_to_add_eV": {"r²SCAN+rVV10": -0.01}}, {"quantity": "reverse barrier", "definition": "The energy of saddle 1 less that of the path's end. It's the largest such rise on the way back from the path's end, from a minimum that has the new bond, and before any clearly lower one that lacks it.", "eV": {"r²SCAN+rVV10": 0.37, "rev-vdW-DF2": 0.33, "RPBE": 0.32}, "agreement": "The slab's 2 methods with dispersion span 0.04 eV, or 11% of r²SCAN+rVV10's value.", "zero_point_term_to_add_eV": {"r²SCAN+rVV10": -0.02}}, {"quantity": "largest rise", "definition": "Each method's own largest rise from one state to a later one, between the reactants and the products, among the states that it calculated. In r²SCAN+rVV10 it's from the surface before the step to the products apart.", "eV": {"r²SCAN+rVV10": 5.75, "rev-vdW-DF2": 5.32, "RPBE": 3.81}, "agreement": "The slab's 2 methods with dispersion span 0.43 eV, or 7% of r²SCAN+rVV10's value.", "zero_point_term_to_add_eV": {"r²SCAN+rVV10": -0.03}}, {"quantity": "reaction energy", "definition": "The energy of the products apart less that of the surface before the step. It's negative where the step releases energy. The surface after is the lowest of 4 relaxed forms.", "eV": {"r²SCAN+rVV10": 5.75, "rev-vdW-DF2": 5.32, "RPBE": 3.78}, "agreement": "The slab's 2 methods with dispersion agree on the sign, and span 0.43 eV, or 7% of r²SCAN+rVV10's value. RPBE, without dispersion, has the same sign as r²SCAN+rVV10.", "zero_point_term_to_add_eV": {"r²SCAN+rVV10": -0.03}}, {"quantity": "reaction energy before anything leaves", "definition": "The energy of the path's end less that of the surface before the step. The path's end may not be the adsorbed product's lowest form.", "eV": {"r²SCAN+rVV10": 0.09, "rev-vdW-DF2": 0.06, "RPBE": -0.04}, "agreement": "The slab's 2 methods with dispersion agree on the sign, and span 0.03 eV. RPBE, without dispersion, has the opposite sign to r²SCAN+rVV10.", "zero_point_term_to_add_eV": {"r²SCAN+rVV10": 0.01}}, {"quantity": "desorption energy of what leaves", "definition": "The energy of the products apart less that of the path's end. It includes the surface's relaxation afterwards, and no barrier to it was searched for. The path's end may not be the adsorbed product's lowest form.", "eV": {"r²SCAN+rVV10": 5.66, "rev-vdW-DF2": 5.26, "RPBE": 3.81}, "agreement": "The slab's 2 methods with dispersion agree on the sign, and span 0.40 eV, or 7% of r²SCAN+rVV10's value. RPBE, without dispersion, has the same sign as r²SCAN+rVV10.", "zero_point_term_to_add_eV": {"r²SCAN+rVV10": -0.04}}, {"quantity": "reaction energy to the lowest adsorbed product found", "definition": "The energy of the lowest adsorbed product found, less that of the surface before the step. It came from a later check, which compared the minima that DFT had already met with any new ones that a learned potential proposed and DFT relaxed. No path to it is given. In it the adatom is on 4 terrace atoms, and has O at 1.92 Å (on 2 terrace atoms) and Cl at 2.32 Å (clear of the terrace).", "eV": {"r²SCAN+rVV10": -0.28, "rev-vdW-DF2": -0.32, "RPBE": -0.76}, "agreement": "The slab's 2 methods with dispersion agree on the sign, and span 0.04 eV, or 14% of r²SCAN+rVV10's value. RPBE, without dispersion, has the same sign as r²SCAN+rVV10."}, {"quantity": "desorption energy from the lowest adsorbed product found", "definition": "The energy of the products apart less that of this adsorbed product. No barrier to it was searched for.", "eV": {"r²SCAN+rVV10": 6.04, "rev-vdW-DF2": 5.65, "RPBE": 4.54}, "agreement": "The slab's 2 methods with dispersion agree on the sign, and span 0.39 eV, or 6% of r²SCAN+rVV10's value. RPBE, without dispersion, has the same sign as r²SCAN+rVV10."}], "rate_constants": {"about": "log₁₀ of rates in s⁻¹ over one saddle at one site, by harmonic transition-state theory. Each takes its method's energies, and r²SCAN+rVV10's quantum vibrations of the atoms that the zero-point terms cover, with those under 50 cm⁻¹ raised to that. The spread is that of the methods with dispersion. It isn't the whole error, since tunnelling, other paths, anharmonic motion and the other atoms' entropy are left out. None is given where a barrier is too low for the theory, or from a molecule that the method binds by under 3kT. They haven't been checked against measurements, and aren't rates of growth or etching.", "tables": [{"of": "From the surface before the step over saddle 1. The products lie above this saddle, so the whole step can be far slower.", "rates": [{"celsius": 25, "log10_per_second": {"r²SCAN+rVV10": 4.8, "rev-vdW-DF2": 6.0, "RPBE": 7.8}, "spread_in_decades": 1.2}, {"celsius": 250, "log10_per_second": {"r²SCAN+rVV10": 8.2, "rev-vdW-DF2": 8.8, "RPBE": 9.9}, "spread_in_decades": 0.6}, {"celsius": 600, "log10_per_second": {"r²SCAN+rVV10": 10.0, "rev-vdW-DF2": 10.4, "RPBE": 11.0}, "spread_in_decades": 0.4}]}, {"of": "Backwards from the path's end over saddle 1.", "rates": [{"celsius": 25, "log10_per_second": {"r²SCAN+rVV10": 6.8, "rev-vdW-DF2": 7.5, "RPBE": 7.7}, "spread_in_decades": 0.7}, {"celsius": 250, "log10_per_second": {"r²SCAN+rVV10": 9.5, "rev-vdW-DF2": 9.9, "RPBE": 10.0}, "spread_in_decades": 0.4}, {"celsius": 600, "log10_per_second": {"r²SCAN+rVV10": 10.9, "rev-vdW-DF2": 11.1, "RPBE": 11.2}, "spread_in_decades": 0.2}]}]}, "notes": ["In the surface after the step the other adsorbed Cl atoms are in the lowest arrangement that was relaxed for this record, so the energies to the gas include their rearranging.", "rev-vdW-DF2's values are less sure, since the program warned of the leaving gas (changed spin).", "In rev-vdW-DF2 the atoms' moments differ much from r²SCAN+rVV10's in the surface before the step and the leaving gas.", "RPBE's values are less sure, since the program warned of the leaving gas (changed spin).", "In RPBE the atoms' moments differ much from r²SCAN+rVV10's in the surface before the step and the leaving gas."], "states": {"about": "All of these are r²SCAN+rVV10's, unless a key names another method. An atom's number is its place in the cell, and a bonded neighbour is any atom within about 1.3 times the sum of the covalent radii, which at a saddle can be a mere contact. Energies count from the surface before the step, with any arriving gas far away. An imaginary wavenumber is from DFT's curvature along a direction that the optimiser's model gave, so its size is a lower limit. Atoms' moments are Hirshfeld's. Where a molecule has no bound empty level, its LUMO is a state of its box. A d band's centre is taken from 10 eV below the Fermi level to 5 eV above. The dipole is the whole cell's, and is positive where its positive end is on top.", "in_order": [{"state": "the surface before the step", "is": "a minimum", "energy_eV": 0.0, "lengths_Å": {"Ta65–Cl67": 4.51, "Ta57–Cl67": 2.53, "Ta60–Cl67": 4.3, "Ta61–Cl67": 2.81}, "bonded_neighbours_Å": {"Ta57": "Cl67 2.53, 10 Ta at 2.77 to 3.52", "Ta60": "Cl71 2.55, 10 Ta at 2.77 to 3.35", "Ta61": "11 Ta at 2.80 to 3.37, Cl67 2.81", "Ta65": "O66 2.09, Ta49 2.59, Ta64 2.59, Ta61 2.89, Ta52 2.97", "Cl67": "Ta57 2.53, Ta62 2.54, Ta61 2.81, Ta58 2.96"}, "bader_charges_e": {"Ta57": 0.08, "Ta60": 0.08, "Ta61": 0.24, "Ta65": 0.22, "Cl67": -0.73}, "moments_muB": {"cell": 0.58, "Ta57": -0.01, "Ta60": -0.05, "Ta61": 0.13, "Ta65": 0.67, "Cl67": 0.01}, "work_function_eV": 3.87, "d_band_centres_from_the_fermi_level_eV": {"Ta57": 0.46, "Ta60": 0.56, "Ta61": 0.58, "Ta65": 0.53}, "dipole_e_Å": 0.77}, {"state": "the path's start", "is": "a minimum", "energy_eV": 0.0, "lengths_Å": {"Ta65–Cl67": 4.51, "Ta57–Cl67": 2.53, "Ta60–Cl67": 4.3, "Ta61–Cl67": 2.81}}, {"state": "saddle 1", "is": "a saddle", "energy_eV": 0.46, "lengths_Å": {"Ta65–Cl67": 3.72, "Ta57–Cl67": 2.46, "Ta60–Cl67": 3.36, "Ta61–Cl67": 2.61}, "angles_deg": {"Ta57–Cl67–Ta65": 117, "Ta60–Cl67–Ta65": 77, "Ta61–Cl67–Ta65": 51}, "imaginary_wavenumber_per_cm": 89, "bonded_neighbours_Å": {"Ta57": "Cl67 2.46, 10 Ta at 2.84 to 3.46", "Ta60": "Cl71 2.55, 10 Ta at 2.80 to 3.40", "Ta61": "Cl67 2.61, 11 Ta at 2.78 to 3.38", "Ta65": "O66 2.07, Ta49 2.60, Ta64 2.60, Ta61 2.90, Ta52 2.98", "Cl67": "Ta57 2.46, Ta61 2.61"}, "bader_charges_e": {"Ta57": 0.21, "Ta60": 0.14, "Ta61": 0.33, "Ta65": 0.27, "Cl67": -0.72}, "moments_muB": {"cell": 0.61, "Ta57": 0.0, "Ta60": -0.03, "Ta61": 0.13, "Ta65": 0.63, "Cl67": 0.02}, "work_function_eV": 3.88, "dipole_e_Å": 0.76, "other_bonds_since_the_reactants": "Ta58–Cl67 and Ta62–Cl67 parted"}, {"state": "intermediate 1", "is": "a minimum", "energy_eV": 0.17, "lengths_Å": {"Ta65–Cl67": 3.5, "Ta57–Cl67": 2.54, "Ta60–Cl67": 2.58, "Ta61–Cl67": 2.65}, "other_bonds_since_the_reactants": "Ta58–Cl67 and Ta62–Cl67 parted"}, {"state": "saddle 2", "is": "a saddle", "energy_eV": 0.24, "lengths_Å": {"Ta65–Cl67": 3.23, "Ta57–Cl67": 2.57, "Ta60–Cl67": 2.6, "Ta61–Cl67": 2.66}, "angles_deg": {"Ta57–Cl67–Ta65": 123, "Ta60–Cl67–Ta65": 91, "Ta61–Cl67–Ta65": 56}, "imaginary_wavenumber_per_cm": 59, "bonded_neighbours_Å": {"Ta57": "Cl67 2.57, 10 Ta at 2.81 to 3.37", "Ta60": "Cl71 2.56, Cl67 2.60, 10 Ta at 2.80 to 3.41", "Ta61": "Cl67 2.66, 11 Ta at 2.79 to 3.40", "Ta65": "O66 1.98, Ta64 2.56, Ta49 2.72, Ta61 2.83, Ta52 3.03", "Cl67": "Ta57 2.57, Ta60 2.60, Ta61 2.66"}, "bader_charges_e": {"Ta57": 0.16, "Ta60": 0.29, "Ta61": 0.25, "Ta65": 0.4, "Cl67": -0.76}, "moments_muB": {"cell": 0.44, "Ta57": -0.02, "Ta60": -0.01, "Ta61": 0.07, "Ta65": 0.4, "Cl67": 0.01}, "work_function_eV": 3.87, "dipole_e_Å": 0.77, "other_bonds_since_the_reactants": "Ta53–O66, Ta58–Cl67 and Ta62–Cl67 parted"}, {"state": "the path's end", "is": "a minimum", "energy_eV": 0.09, "lengths_Å": {"Ta65–Cl67": 2.7, "Ta57–Cl67": 2.71, "Ta60–Cl67": 2.66, "Ta61–Cl67": 2.66}, "bonded_neighbours_Å": {"Ta57": "Cl67 2.71, 10 Ta at 2.79 to 3.34", "Ta60": "Cl71 2.57, Cl67 2.66, 10 Ta at 2.80 to 3.44", "Ta61": "Cl67 2.66, 11 Ta at 2.75 to 3.40", "Ta65": "O66 1.93, Ta64 2.51, Ta61 2.75, Ta49 2.94, Ta52 3.17, Cl67 2.70", "Cl67": "Ta61 2.66, Ta60 2.66, Ta65 2.70, Ta57 2.71"}, "bader_charges_e": {"Ta57": 0.09, "Ta60": 0.29, "Ta61": 0.24, "Ta65": 0.63, "Cl67": -0.77}, "work_function_eV": 3.91, "dipole_e_Å": 0.74, "other_bonds_since_the_reactants": "Ta53–O66, Ta58–Cl67 and Ta62–Cl67 parted"}, {"state": "the surface after the step", "is": "a minimum", "bonded_neighbours_Å": {"Ta57": "Cl68 2.52, 10 Ta at 2.72 to 3.53", "Ta60": "10 Ta at 2.76 to 3.34", "Ta61": "Cl69 2.53, 10 Ta at 2.72 to 3.52"}, "bader_charges_e": {"Ta57": 0.1, "Ta60": -0.03, "Ta61": 0.09}, "work_function_eV": 4.35, "dipole_e_Å": 0.46}, {"state": "the leaving gas", "is": "a molecule of TaOCl", "lengths_Å": {"Ta65–Cl67": 2.29}, "bonded_neighbours_Å": {"Ta65": "O66 1.70, Cl67 2.29", "Cl67": "Ta65 2.29"}, "bader_charges_e": {"Ta65": 1.55, "Cl67": -0.62}, "moments_muB": {"molecule": 2.0, "Ta65": 1.97}, "homo_lumo_gap_eV": {"r²SCAN+rVV10": 1.4}}]}, "structures": {"about": "Positions in Å of the reacting groups and the atoms that hold them, with the vacuum along +z. The minima and saddles are r²SCAN+rVV10's. The slab is periodic in its plane, so two bonded atoms may be printed a cell apart.", "the path's start": "Ta49 3.74 5.49 12.72; Ta52 4.75 2.70 12.95; Ta53 6.53 5.29 13.05; Ta57 -1.97 5.27 12.91; Ta58 -2.89 8.02 13.06; Ta60 -0.91 2.71 12.98; Ta61 0.96 5.40 13.00; Ta62 0.04 8.16 12.91; Ta64 1.92 2.70 12.83; Ta65 2.88 4.14 14.75; O66 4.89 4.39 14.24; Cl67 -0.87 6.64 14.73", "saddle 1": "Ta49 3.76 5.49 12.73; Ta52 4.76 2.69 12.95; Ta53 6.51 5.28 13.04; Ta57 -1.98 5.30 13.00; Ta58 -2.93 7.99 12.97; Ta60 -0.90 2.67 13.03; Ta61 0.99 5.44 13.01; Ta62 -0.03 8.16 12.91; Ta64 1.93 2.69 12.82; Ta65 2.89 4.13 14.76; O66 4.88 4.36 14.25; Cl67 -0.62 5.34 15.05", "saddle 2": "Ta49 3.77 5.47 12.76; Ta52 4.70 2.68 12.97; Ta53 6.60 5.33 13.01; Ta57 -1.95 5.36 12.94; Ta58 -2.88 8.02 12.98; Ta60 -0.95 2.68 13.09; Ta61 0.99 5.47 12.98; Ta62 -0.03 8.13 12.89; Ta64 1.87 2.62 12.74; Ta65 2.63 4.00 14.75; O66 4.57 4.21 14.37; Cl67 -0.55 4.49 14.91", "the path's end": "Ta49 3.80 5.39 12.89; Ta52 4.63 2.67 13.02; Ta53 6.70 5.37 12.93; Ta57 -1.89 5.37 12.92; Ta58 -2.84 8.05 12.97; Ta60 -0.94 2.68 13.10; Ta61 1.02 5.45 12.95; Ta62 0.01 8.12 12.90; Ta64 1.82 2.55 12.61; Ta65 2.22 3.77 14.76; O66 4.11 4.06 14.53; Cl67 -0.38 4.47 14.98"}, "notes_on_the_results": {"doubts": ["The program warned of the electronic state or energy of the lowest adsorbed product (density in vacuum)."]}, "run_times": ["search for an adatom's site with the learned potential PET-MAD and D3(BJ), 2 runs (72 atoms): 275 to 323 s each on 16 vCPUs (AMD EPYC).", "r²SCAN+rVV10 relaxation, with the learned potential PET-MAD choosing the steps, 5 runs (69 to 72 atoms): 326 to 1,515 s each on 16 vCPUs (AMD EPYC, Intel Xeon, Intel Xeon 6975P-C).", "r²SCAN+rVV10 single point, with a search for lower electronic states, 5 runs (69 to 72 atoms): 1,511 to 9,627 s each on 16 vCPUs (AMD EPYC, Intel Xeon).", "r²SCAN+rVV10 relaxations of a molecule in the DFT code, from several shapes and spins (3 atoms): 331 s on 8 vCPUs (AMD EPYC).", "starts for a second search with the learned potential PET-MAD and D3(BJ), 2 runs (72 atoms): 266 to 272 s each on 8 vCPUs (AMD EPYC).", "searches for saddles and their ends with a learned potential, and not DFT, 7 runs (72 atoms): 14 to 102 s each on one shared H100.", "single points on a second search's paths with the learned potential PET-MAD and D3(BJ), 2 runs (72 atoms): 59 to 66 s each on 4 vCPUs (AMD EPYC).", "search for the step's paths with the learned potential PET-MAD and D3(BJ), 2 runs (72 atoms): 2,049 to 2,917 s each on 16 vCPUs (AMD EPYC).", "r²SCAN+rVV10 relaxation, with the learned potential PET-MAD choosing the steps, 11 runs (69 to 72 atoms): 554 to 1,547 s each on 32 vCPUs (AMD EPYC, AMD EPYC 9755, Intel Xeon, Intel Xeon 6975P-C).", "r²SCAN+rVV10 single point, with a search for lower electronic states, 19 runs (69 to 72 atoms): 495 to 2,792 s each on 32 vCPUs (AMD EPYC, AMD EPYC 9755, Intel Xeon, Intel Xeon 6975P-C, Intel Xeon Platinum 8488C).", "r²SCAN+rVV10 search for saddles and their ends in the DFT code, with the learned potential PET-MAD choosing the steps, 3 runs (72 atoms): 4,334 to 14,376 s each on 32 vCPUs (AMD EPYC, Intel Xeon).", "relaxations with the learned potential PET-MAD and D3(BJ) (69 atoms): 206 s on 8 vCPUs (AMD EPYC).", "r²SCAN+rVV10 relaxation of a molecule in the DFT code, with the learned potential PET-MAD choosing the steps, 2 runs (3 atoms): 122 to 141 s each on 8 vCPUs (AMD EPYC, Intel Xeon).", "r²SCAN+rVV10 single point of a molecule in the DFT code, with a search for lower electronic states, 2 runs (3 atoms): 59 to 196 s each on 8 vCPUs (AMD EPYC 9755, Intel Xeon).", "rev-vdW-DF2 single point of a molecule in the DFT code, with a search for lower electronic states (3 atoms): 64 s on 8 vCPUs (Intel Xeon).", "RPBE single point of a molecule in the DFT code, with a search for lower electronic states (3 atoms): 82 s on 8 vCPUs (Intel Xeon).", "rev-vdW-DF2 single point, with a search for lower electronic states (72 atoms): 313 s on 32 vCPUs (AMD EPYC).", "RPBE single point, with a search for lower electronic states (72 atoms): 500 s on 32 vCPUs (Intel Xeon).", "rev-vdW-DF2 single points on 3 structures in the DFT code, with a search for lower electronic states, 2 runs (72 atoms): 1,942 to 3,237 s each on 16 vCPUs (AMD EPYC, AMD EPYC 9755).", "RPBE single points on 3 structures in the DFT code, with a search for lower electronic states, 2 runs (72 atoms): 2,804 to 5,446 s each on 16 vCPUs (Intel Xeon, Intel Xeon 6975P-C).", "r²SCAN+rVV10 force constants by finite differences in the DFT code, 6 runs (69 to 72 atoms): 1,815 to 6,014 s each on 16 vCPUs (AMD EPYC, AMD EPYC 9755, Intel Xeon).", "r²SCAN+rVV10 force constants by finite differences in the DFT code (3 atoms): 489 s on 8 vCPUs (Intel Xeon).", "r²SCAN+rVV10 force constants by finite differences in the DFT code, 2 runs (72 atoms): 3,654 to 6,450 s each on 32 vCPUs (AMD EPYC, AMD EPYC 9755).", "search for paths from an adatom's other sides with the learned potential PET-MAD and D3(BJ) (72 atoms): 826 s on 16 vCPUs (Intel Xeon).", "rev-vdW-DF2 single point, with a search for lower electronic states (72 atoms): 1,185 s on 16 vCPUs (AMD EPYC 9755).", "RPBE single point, with a search for lower electronic states (72 atoms): 1,148 s on 16 vCPUs (AMD EPYC 9755).", "relaxations with a learned potential, and not DFT (72 atoms): 1 s on one shared H100.", "r²SCAN+rVV10 rough relaxation of a proposed saddle across its mode in the DFT code, with the learned potential PET-MAD choosing the steps, 5 runs (72 atoms): 910 to 2,495 s each on 32 vCPUs (AMD EPYC 9755, Intel Xeon 6975P-C, Intel Xeon Platinum 8259CL).", "r²SCAN+rVV10 rough relaxation of a proposed minimum in the DFT code, with the learned potential PET-MAD choosing the steps, 2 runs (72 atoms): 1,115 to 1,180 s each on 32 vCPUs (AMD EPYC 9755, Intel Xeon).", "rev-vdW-DF2 single points on 3 structures in the DFT code, with a search for lower electronic states (72 atoms): 1,524 s on 32 vCPUs (AMD EPYC 9755).", "RPBE single points on 3 structures in the DFT code, with a search for lower electronic states (72 atoms): 1,644 s on 32 vCPUs (AMD EPYC 9755)."]}